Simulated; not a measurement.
{"formula": "ZrPd", "space_group": "Pmma", "property": "orbital make-up of the electronic states", "method": {"name": "r²SCAN, with Löwdin's projections of the states", "program": "our DFT code", "known_error": "In our tests on 61 crystals, our DFT code and VASP agreed within 0.05 eV on a centre and 1 point on a share nine times in ten, but another choice of orbitals often changes a share by 10 to 60% of itself, and typically moves a centre by 0.1 eV, or by 0.3 for an early metal's d and 0.7 for a metal's p."}, "notes": ["Our DFT code projects the states on free atoms' orbitals, made orthogonal by Löwdin's method, and our own script averages over energy, so counts and shares are approximate.", "A shell's centre is the mean energy of the middle 80% of its filled states, over all its element's atoms, and its marks are the means around their 10% and 90% points. Its count includes its share of the bonds, so a formally empty shell has one too.", "Energies are from the Fermi level, and states are counted down to −12 eV, or −17 for Zr 4d. A shell may have gaps between its marks, so its centre is a mean and needn't be a level. Weight in a distant band can pull a mark far out, and the centre too.", "Densities of states are of both spins, and are converged to about 5%, except beside narrow peaks and in dips. Those at the Fermi level are averaged over about 0.1 eV, so beside a steep edge they take in its tail.", "The rest of the states lies in shells that aren't named, such as most elements' outer s, or in no orbital, as between the atoms. Most metals' empty p shells aren't projected on, so their neighbours' counts and shares take in part of that weight."], "structure": {"cell": {"a": 4.755, "b": 2.986, "c": 5.159}, "sites": [["Zr", "2e", 0.25, 0, 0.2151], ["Pd", "2f", 0.25, 0.5, 0.6873]], "relaxed_in": "r²SCAN", "starting_structure": "a calculated one from the Open Quantum Materials Database"}, "values": {"filled_shells": {"Zr 4d": {"electrons_per_atom": 3.0, "centre_eV": -2.18, "lower_mark_eV": -4.8, "upper_mark_eV": -0.2}, "Pd 4d": {"electrons_per_atom": 9.2, "centre_eV": -3.76, "lower_mark_eV": -4.8, "upper_mark_eV": -2.4}}, "states_at_the_fermi_level_per_eV_per_atom": 0.9, "mean_states_per_eV_per_atom_in_ranges_from_the_fermi_level": {"−1.5 to 0 eV": 0.71, "−0.3 to 0 eV": 0.91, "0 to 0.3 eV": 0.79, "0 to 1.5 eV": 0.93}, "shares_at_the_fermi_level_percent": {"Zr 4d": 70, "Pd 4d": 15, "the rest": 15}, "states_at_the_fermi_level_per_eV_per_atom_of_its_element": {"Zr 4d": 1.26, "Pd 4d": 0.27}}, "ground_state": {"method": "r²SCAN", "program": "our DFT code", "energy_above_hull_meV_per_atom": 61, "magnetic_order": "none"}, "notes_on_the_results": {"notes": ["Within 1.5 eV of the Fermi level the density of states, per eV and atom and averaged over about 0.1 eV, is highest (1.12) at +0.60 eV. Within 1.5 eV of the Fermi level it is lowest (0.42) at the lower end of that range.", "The remaining notes are on the crystal's structure and ground state.", "The crystal lies 61 meV per atom above another structure of this formula, one from the Materials Project in space group Cmcm."]}, "run_times": {"this_property": ["Our DFT code, r²SCAN single point with density of states (4 atoms, 672 k-points, 4,004-point k-mesh for the density of states): 94 s on 4 vCPUs (Intel Xeon)."]}}